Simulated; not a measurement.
{"formula": "InTiTe2", "space_group": "P-3m1", "property": "band gap", "method": {"name": "HSE06, without phonons or spin–orbit coupling", "program": "dft", "known_error": "In our tests HSE06 left no gap in two magnets that are measured to have one of about 1 eV or more."}, "notes": ["The calculation keeps the crystal's symmetry, so it could miss a gap that needs orbitals or charges to order, or atoms to pair.", "The remaining notes are on the crystal's structure and ground state.", "r²SCAN+rVV10 can give a metal moments that are too large, or that the real one lacks, and can choose the wrong order."], "caution": "Some of these results are doubtful; see the notes after them.", "structure": {"cell": {"a": 3.925, "c": 8.34}, "sites": [["In", "1a", 0, 0, 0], ["Ti", "1b", 0, 0, 0.5], ["Te", "2d", "1/3", "2/3", 0.3016]], "relaxed_in": "r²SCAN+rVV10", "starting_structure": "a calculated one from the Alexandria database"}, "values": {"band_gap_eV": 0.0, "sizes_of_the_largest_moments_within_atomic_spheres_μB": {"Ti": 0.89}}, "ground_state": {"method": "r²SCAN+rVV10", "program": "dft", "energy_above_hull_meV_per_atom": 80, "band_gap_eV": 0.0, "band_gap_with_spin_orbit_eV": 0.0, "magnetic_order": "ferromagnetic", "kind_of_order_is_decided_in_this_method": false}, "notes_on_the_results": {"notes": ["Neither spin has a gap at the Fermi level in HSE06.", "HSE06's state is the lower of two that were found with the d or f orbitals filled differently, by 36 meV per atom.", "The remaining notes are on the crystal's structure and ground state.", "The magnetic order is undecided, since the lowest states are too close to rank with confidence."]}, "run_times": {"this_property": ["HSE06 single point with band energies (4 atoms, 196 k-points, bands at 5 k-points, spin-polarised): 2.6 min on 16 vCPUs (AMD EPYC).", "PBEsol+U single point, 6 runs (4 atoms, 36 k-points, spin-polarised): 5 to 6 s each on 4 vCPUs (AMD EPYC), summing to 35 s.", "PBEsol+U search for the lowest filling of the orbitals (4 atoms, 36 k-points, spin-polarised, light settings): 28 s on 4 vCPUs (AMD EPYC).", "HSE06 single point with band energies (4 atoms, 196 k-points, bands at 5 k-points, spin-polarised): 39 s on 16 vCPUs (AMD EPYC).", "Together these used 56 vCPU-minutes."]}}